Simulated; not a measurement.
{"title": "Co-reactant's ligand exchange, on α-cristobalite SiO₂(101) with 4.9 single silanols per nm²: first Hf(OEt)₄ monomer binds at O–H and loses OEt as EtOH; and in this step H₂O replaces the grafted group's OEt with OH, releasing EtOH", "sort": "co-reactant's ligand exchange", "process": "Steps of this sort occur in a co-reactant's half-cycle of atomic layer deposition. These molecules and this surface are one of many combinations that were calculated for comparison, and need not be a working process.", "equation": "O–Hf(OEt)₃* + H₂O → O–Hf(OH)(OEt)₂* + EtOH", "notation": "A star marks what is bound to the surface. The atoms before a grafted atom count the surface's hydrogens that its ligands have taken, and it may be bonded to more. OEt is ethoxo.", "surface": "α-cristobalite SiO₂(101) with 4.9 single silanols per nm², carrying the product of O–H* + Hf(OEt)₄ → O–Hf(OEt)₃* + EtOH. Its Hf atom is bonded to one O and one OH of the face's own", "molecules": ["Hf(OEt)₄, tetraethoxohafnium", "H₂O, water", "EtOH, ethanol"], "series": [{"series": "on α-cristobalite SiO₂(101) with 4.9 single silanols per nm²: first M(OEt)₄ binds at O–H and loses OEt as EtOH; and in this step H₂O replaces the grafted group's OEt with OH, releasing EtOH", "what_changes": "the central atom M", "here": "Hf"}, {"series": "on α-cristobalite SiO₂(101) with 4.9 single silanols per nm²: first HfL₄ binds at O–H and loses L as HL; and in this step H₂O replaces the grafted group's L with OH, releasing HL", "what_changes": "the ligand L", "here": "OEt"}], "method": {"slab": "The slab was cut from the bulk crystal, with two sheets of tetrahedra. Its lowest layers are held at the bulk's places, and their cut bonds are capped with H. Its top was annealed with the learned potential PET-MAD-S 1.6, and r²SCAN+rVV10 then chose among several forms. The cell has r²SCAN+rVV10's own lattice constants. For this record DFT relaxed all but the 40 held atoms of the slab's 136 (HfSi₃₂C₆H₃₀O₆₇), in a periodic cell of 12.86 by 12.86 Å at 99° (1.63 nm²) that is 27.5 Å high.", "dft": "Plane-wave PAW DFT in our DFT code, with a cutoff of 540 eV (around which the plane waves fade out), the Γ point alone, Gaussian smearing of 0.01 eV and a dipole correction. Each gas is one molecule in a box, at the same cutoff. Structures were converged on r²SCAN+rVV10's own forces, to 0.03 eV/Å unless a doubt says otherwise, by our optimiser, in which a learned potential only chooses the next point. Each energy is then a single point with a search for lower electronic states, magnetic ones included. The values in HSE06-D3(BJ), rev-vdW-DF2, RPBE and ωB97M-V are such single points on r²SCAN+rVV10's structures, and not those methods' own minima or saddles. RPBE has no dispersion term, so can put a state that dispersion binds, as it does a large adsorbed molecule, far too high.", "search": "Paths were searched with the potential PET-MAD (PET-MAD-S 1.6, learned from r²SCAN without spin), with D3(BJ) added. From 9 choices of reacting atoms it relaxed 213 poses with the bonds half made, tried to climb from 32 of them to saddles, and drove the bonds from 20 other starts, and found 44 paths, repeats included. The choices were of these sorts: at the grafted Hf, with the molecule's hydrogen going straight to the OEt; at the grafted Hf, with the molecule's proton passed on by an OH bonded to one Si; at the grafted Hf, with the molecule's proton passed on by an OH bonded to one Hf and one Si. A second learned potential made 172 further searches for saddles and relaxed 200 poses of the adsorbed gas. The path that is given began as the second potential's proposal. 10 of the lowest paths were then tried in DFT. The record gives one that runs downhill from the gas if there is one, and otherwise the lowest, preferring those without side reactions. Each saddle has a negative curvature in DFT, and was followed down on both sides. A lower path, or another reaction altogether, may exist. Any barrier between the gas and the path's start wasn't searched for in DFT.", "zero_point_terms": "They are harmonic, from the vibrations of 18 atoms at and around the reacting bonds, with all the others held. Each is for r²SCAN+rVV10's own states, and needn't suit a method whose value is between others.", "warnings": "The optimiser's points go through the program's interface for dynamics, which can warn of a trajectory's energy whenever the search jumps to an unrelated structure. A real change of electronic state at a given structure shows against its single point, and is then listed as a doubt."}, "known_errors": ["This sort of step missed our check against measurements. Against 4 measured apparent activation energies, of silanes with silica's OH and of water with Al–CH₃, with zero-point terms added, r²SCAN+rVV10 was off by 0.27 eV on average (31% of their mean size), and too low in 2. On the same structures the error was 0.26 eV (30%) in HSE06-D3(BJ), 0.28 eV (33%) in rev-vdW-DF2, 0.48 eV (56%) in RPBE. Of 5 differences over 0.3 eV between those cases, r²SCAN+rVV10 had the right sign in 3, and was off by 0.45 eV (55%) on average. One reference was measured in supercritical CO₂, and one is our slope through two measured rates. No barrier of a metal precursor, or on a nitride, was checked. As a rough test of energies, one molecule's ligand exchanges in r²SCAN+rVV10 released this share of a whole cycle's measured heat, which includes the film's condensation: 72% for Al₂O₃.", "In 97 random steps of this kind, searched with one potential, a second search with twice the tries found a path more than 0.1 eV lower, or one with no barrier, in 16, where barriers averaged 0.9 eV. Three slower ones hadn't ended, and neither search can find a mechanism that wasn't among its routes.", "On our structures, mostly of non-metals, VASP's single points repeated 133 of r²SCAN+rVV10's barriers to 0.008 eV on average (1% of their mean size), and 159 reaction energies to 0.012 eV (1%). A finer k-mesh moved such values by under 0.01 eV on average (under 1%), and by 0.17 eV at most.", "Energies are electronic ones, extrapolated to no smearing, with no zero-point, thermal or entropy terms and no spin–orbit coupling. They hold for this slab and coverage, and the slab's size wasn't varied for this case."], "reacting_bonds": {"site_and_mechanism": "at the grafted Hf, with the molecule's proton passed on by an OH bonded to one Hf and one Si", "bonds_to_form": ["Hf112–O137", "H138–O104", "H108–O115"], "bonds_to_break": ["O137–H138", "O104–H108"], "bonds_free_to_break_or_stay": ["Hf112–O115"]}, "outcome": "One saddle was found on the path. The path's largest rise is from the adsorbed complex to the products apart.", "values": [{"quantity": "barrier", "definition": "The energy of the saddle less that of the adsorbed complex. The path itself starts 0.32 eV above the latter, and no barrier between those two was calculated.", "eV": {"r²SCAN+rVV10": 0.39, "HSE06-D3(BJ)": 0.33, "rev-vdW-DF2": 0.32, "RPBE": 0.3, "ωB97M-V": 0.51}, "agreement": "The slab's 4 methods with dispersion span 0.19 eV, or 49% of r²SCAN+rVV10's value.", "zero_point_term_to_add_eV": {"r²SCAN+rVV10": -0.1}}, {"quantity": "saddle's energy from the gas", "definition": "The energy of the saddle less that of the reactants apart. It's negative where the saddle lies below the gas's level.", "eV": {"r²SCAN+rVV10": -0.53, "HSE06-D3(BJ)": -0.46, "rev-vdW-DF2": -0.47, "RPBE": -0.1, "ωB97M-V": -0.35}, "agreement": "The slab's 4 methods with dispersion agree on the sign, and span 0.18 eV, or 34% of r²SCAN+rVV10's value. RPBE, without dispersion, has the same sign as r²SCAN+rVV10.", "zero_point_term_to_add_eV": {"r²SCAN+rVV10": 0.02}}, {"quantity": "reverse barrier", "definition": "The energy of the saddle less that of the path's end.", "eV": {"r²SCAN+rVV10": 0.19, "HSE06-D3(BJ)": 0.2, "rev-vdW-DF2": 0.16, "RPBE": 0.23, "ωB97M-V": 0.28}, "agreement": "The slab's 4 methods with dispersion span 0.12 eV, or 63% of r²SCAN+rVV10's value.", "zero_point_term_to_add_eV": {"r²SCAN+rVV10": -0.1}}, {"quantity": "largest rise", "definition": "Each method's own largest rise from one state to a later one, between the reactants and the products, among the states that it calculated. In r²SCAN+rVV10 it's from the adsorbed complex to the products apart.", "eV": {"r²SCAN+rVV10": 1.41, "HSE06-D3(BJ)": 1.2, "rev-vdW-DF2": 1.21, "RPBE": 0.3, "ωB97M-V": 1.4}, "agreement": "The slab's 4 methods with dispersion span 0.21 eV, or 15% of r²SCAN+rVV10's value.", "zero_point_term_to_add_eV": {"r²SCAN+rVV10": -0.07}}, {"quantity": "adsorption energy", "definition": "The energy of the adsorbed complex less that of the reactants apart. It's negative where the gas binds, before it reacts. Only places near the reacting sites were searched.", "eV": {"r²SCAN+rVV10": -0.92, "HSE06-D3(BJ)": -0.79, "rev-vdW-DF2": -0.79, "RPBE": -0.4, "ωB97M-V": -0.86}, "agreement": "The slab's 4 methods with dispersion agree on the sign, and span 0.13 eV, or 14% of r²SCAN+rVV10's value. RPBE, without dispersion, has the same sign as r²SCAN+rVV10.", "zero_point_term_to_add_eV": {"r²SCAN+rVV10": 0.12}}, {"quantity": "reaction energy", "definition": "The energy of the products apart less that of the reactants apart. It's negative where the step releases energy. The surface after was relaxed from this path's end, and may not be in its lowest form.", "eV": {"r²SCAN+rVV10": 0.49, "HSE06-D3(BJ)": 0.41, "rev-vdW-DF2": 0.42, "RPBE": -0.11, "ωB97M-V": 0.54}, "agreement": "The slab's 4 methods with dispersion agree on the sign, and span 0.13 eV, or 27% of r²SCAN+rVV10's value. RPBE, without dispersion, has the opposite sign to r²SCAN+rVV10.", "zero_point_term_to_add_eV": {"r²SCAN+rVV10": 0.05}}, {"quantity": "reaction energy to the lowest product found", "definition": "The same equation's energy, to the lowest product of a separate search over sites and conformers, which a learned potential proposed and DFT relaxed. No path to that product was calculated. This case's series take this value. Its route or site, before it relaxed: at the grafted Hf, with the molecule's proton passed on by an OH bonded to one Si. In it O97 is bonded to H138 and Si73; Hf112 is bonded to O131, O98, O115, O137 and O104; O137 is bonded to H139 and Hf112; H138 is bonded to O97.", "eV": {"r²SCAN+rVV10": 0.1, "HSE06-D3(BJ)": 0.11, "rev-vdW-DF2": 0.11, "RPBE": -0.19, "ωB97M-V": 0.12}, "agreement": "The slab's 4 methods with dispersion agree on the sign, and span 0.02 eV. RPBE, without dispersion, has the opposite sign to r²SCAN+rVV10."}, {"quantity": "reaction energy before anything leaves", "definition": "The energy of the path's end less that of the reactants apart.", "eV": {"r²SCAN+rVV10": -0.72, "HSE06-D3(BJ)": -0.65, "rev-vdW-DF2": -0.63, "RPBE": -0.32, "ωB97M-V": -0.62}, "agreement": "The slab's 4 methods with dispersion agree on the sign, and span 0.10 eV, or 14% of r²SCAN+rVV10's value. RPBE, without dispersion, has the same sign as r²SCAN+rVV10.", "zero_point_term_to_add_eV": {"r²SCAN+rVV10": 0.12}}, {"quantity": "desorption energy of what leaves", "definition": "The energy of the products apart less that of the path's end. It includes the surface's relaxation afterwards, and no barrier to it was searched for.", "eV": {"r²SCAN+rVV10": 1.21, "HSE06-D3(BJ)": 1.07, "rev-vdW-DF2": 1.05, "RPBE": 0.21, "ωB97M-V": 1.16}, "agreement": "The slab's 4 methods with dispersion agree on the sign, and span 0.16 eV, or 13% of r²SCAN+rVV10's value. RPBE, without dispersion, has the same sign as r²SCAN+rVV10.", "zero_point_term_to_add_eV": {"r²SCAN+rVV10": -0.07}}], "rate_constants": {"about": "log₁₀ of rates in s⁻¹ over one saddle at one site, by harmonic transition-state theory. Each takes its method's energies, and r²SCAN+rVV10's quantum vibrations of the atoms that the zero-point terms cover, with those under 50 cm⁻¹ raised to that. The spread is that of the methods with dispersion. It isn't the whole error, since tunnelling, other paths, anharmonic motion and the other atoms' entropy are left out. None is given where a barrier is too low for the theory, or from a molecule that the method binds by under 3kT. They haven't been checked against measurements, and aren't rates of growth or etching.", "tables": [{"of": "From the gas over the saddle. It's for a free site and an ideal gas at 1 Torr, and holds while adsorbed molecules mostly desorb again. None is given where they would mostly fill the site. The products lie above this saddle, so the whole step can be far slower.", "rates": [{"celsius": 300, "log10_per_second": {"r²SCAN+rVV10": null, "HSE06-D3(BJ)": null, "rev-vdW-DF2": null, "RPBE": 2.5, "ωB97M-V": 4.7}}, {"celsius": 400, "log10_per_second": {"r²SCAN+rVV10": null, "HSE06-D3(BJ)": null, "rev-vdW-DF2": null, "RPBE": 2.4, "ωB97M-V": 4.2}}]}, {"of": "From the adsorbed complex over the saddle. The molecule can desorb instead, so this doesn't rank gases by how readily they react. The products lie above this saddle, so the whole step can be far slower.", "rates": [{"celsius": 100, "log10_per_second": {"r²SCAN+rVV10": 8.8, "HSE06-D3(BJ)": 9.6, "rev-vdW-DF2": 9.7, "RPBE": 10.0, "ωB97M-V": 7.1}, "spread_in_decades": 2.6}, {"celsius": 200, "log10_per_second": {"r²SCAN+rVV10": 9.6, "HSE06-D3(BJ)": 10.2, "rev-vdW-DF2": 10.3, "RPBE": 10.5, "ωB97M-V": 8.2}, "spread_in_decades": 2.1}, {"celsius": 300, "log10_per_second": {"r²SCAN+rVV10": 10.1, "HSE06-D3(BJ)": 10.6, "rev-vdW-DF2": 10.7, "RPBE": 10.9, "ωB97M-V": 9.0}, "spread_in_decades": 1.7}, {"celsius": 400, "log10_per_second": {"r²SCAN+rVV10": 10.4, "HSE06-D3(BJ)": 10.9, "rev-vdW-DF2": 10.9, "RPBE": 11.1, "ωB97M-V": 9.5}, "spread_in_decades": 1.4}]}, {"of": "Backwards from the path's end over the saddle. The molecule can desorb instead, so this doesn't rank gases by how readily they react.", "rates": [{"celsius": 100, "log10_per_second": {"r²SCAN+rVV10": 11.4, "HSE06-D3(BJ)": 11.2, "rev-vdW-DF2": 11.7, "RPBE": 10.8, "ωB97M-V": 10.1}, "spread_in_decades": 1.6}, {"celsius": 200, "log10_per_second": {"r²SCAN+rVV10": 11.6, "HSE06-D3(BJ)": 11.5, "rev-vdW-DF2": 11.9, "RPBE": 11.2, "ωB97M-V": 10.6}, "spread_in_decades": 1.3}, {"celsius": 300, "log10_per_second": {"r²SCAN+rVV10": 11.8, "HSE06-D3(BJ)": 11.7, "rev-vdW-DF2": 12.0, "RPBE": null, "ωB97M-V": 11.0}, "spread_in_decades": 1.0}, {"celsius": 400, "log10_per_second": {"r²SCAN+rVV10": 11.9, "HSE06-D3(BJ)": 11.8, "rev-vdW-DF2": 12.1, "RPBE": null, "ωB97M-V": 11.2}, "spread_in_decades": 0.9}]}]}, "states": {"about": "All of these are r²SCAN+rVV10's, unless a key names another method. An atom's number is its place in the cell, and a bonded neighbour is any atom within about 1.3 times the sum of the covalent radii, which at a saddle can be a mere contact. Energies count from the surface before the step, with any arriving gas far away. An imaginary wavenumber is from DFT's curvature along a direction that the optimiser's model gave, so its size is a lower limit. Stiff vibrations are the harmonic ones above 1300 cm⁻¹, of the atoms around the reacting bonds alone. A slab's gap and edges are those of the whole thin slab at its k-points, surface states and underside included, so they aren't the material's own. Where a molecule has no bound empty level, its LUMO is a state of its box. The dipole is the whole cell's, and is positive where its positive end is on top.", "in_order": [{"state": "the surface before the step", "is": "a minimum", "lengths_Å": {"H108–O115": 3.59, "O104–H108": 0.97, "Hf112–O115": 1.99}, "bonded_neighbours_Å": {"O104": "H108 0.97, Si81 1.65, Hf112 2.44", "H108": "O104 0.97", "Hf112": "O131 1.90, O123 1.96, O98 1.97, O115 1.99, O104 2.44", "O115": "C114 1.42, Hf112 1.99"}, "bader_charges_e": {"O104": -1.47, "H108": 0.65, "Hf112": 2.67, "O115": -1.25}, "gap_eV": {"r²SCAN+rVV10": 5.23, "HSE06-D3(BJ)": 6.2}, "band_edges_from_the_vacuum_eV": {"r²SCAN+rVV10": {"highest_filled": -6.56, "lowest_empty": -1.33}, "HSE06-D3(BJ)": {"highest_filled": -7.35, "lowest_empty": -1.15}}, "dipole_e_Å": 0.16}, {"state": "the arriving gas", "is": "a molecule of H₂O", "lengths_Å": {"O137–H138": 0.96}, "stiff_vibrations_per_cm": [1642, 3811, 3913], "bonded_neighbours_Å": {"O137": "H138 0.96, H139 0.96", "H138": "O137 0.96"}, "bader_charges_e": {"O137": -1.13, "H138": 0.57}, "homo_lumo_gap_eV": {"r²SCAN+rVV10": 7.22, "HSE06-D3(BJ)": 7.97}}, {"state": "the adsorbed complex", "is": "a minimum off the path, the lowest that was found with the gas whole, which may lie at another site", "energy_eV": -0.92, "lengths_Å": {"O137–H138": 0.97, "O137–Hf112": 2.29, "H138–Hf112": 2.74}, "bonded_neighbours_Å": {"Hf112": "O131 1.90, O123 2.00, O115 2.00, O98 2.05, O137 2.29, O104 2.43", "O137": "H138 0.97, H139 0.98, Hf112 2.29", "H138": "O137 0.97"}, "bader_charges_e": {"Hf112": 2.72, "O137": -1.24, "H138": 0.62, "sum over the atoms from the gas": 0.02}, "gap_eV": {"r²SCAN+rVV10": 4.99, "HSE06-D3(BJ)": 5.98}, "dipole_e_Å": 0.07}, {"state": "the path's start", "is": "a minimum", "energy_eV": -0.6, "lengths_Å": {"Hf112–O137": 2.25, "H138–O104": 1.65, "H108–O115": 1.55, "O137–H138": 0.99, "O104–H108": 1.02, "Hf112–O115": 2.07}, "other_bonds_since_the_reactants": "O104–Hf112 parted"}, {"state": "the saddle", "is": "a saddle", "energy_eV": -0.53, "lengths_Å": {"Hf112–O137": 2.17, "H138–O104": 1.44, "H108–O115": 1.16, "O137–H138": 1.04, "O104–H108": 1.25, "Hf112–O115": 2.18}, "angles_deg": {"H138–O137–Hf112": 109, "O115–Hf112–O137": 79, "O137–H138–O104": 161, "H108–O104–H138": 83, "O104–H108–O115": 167, "Hf112–O115–H108": 106}, "imaginary_wavenumber_per_cm": 248, "bonded_neighbours_Å": {"O104": "H108 1.25, Si81 1.59", "H108": "O115 1.16, O104 1.25", "Hf112": "O123 1.91, O131 1.94, O98 1.95, O137 2.17, O115 2.18", "O115": "H108 1.16, C114 1.44, Hf112 2.18", "O137": "H139 0.97, H138 1.04, Hf112 2.17", "H138": "O137 1.04"}, "bader_charges_e": {"O104": -1.53, "H108": 0.64, "Hf112": 2.69, "O115": -1.24, "O137": -1.29, "H138": 0.66}, "gap_eV": {"r²SCAN+rVV10": 5.46, "HSE06-D3(BJ)": 6.42}, "dipole_e_Å": 0.41, "other_bonds_since_the_reactants": "O104–Hf112 parted"}, {"state": "the path's end", "is": "a minimum", "energy_eV": -0.72, "lengths_Å": {"Hf112–O137": 2.02, "H138–O104": 1.01, "H108–O115": 0.99, "O137–H138": 1.55, "O104–H108": 1.7, "Hf112–O115": 2.36}, "bonded_neighbours_Å": {"O104": "H138 1.01, Si81 1.61", "H108": "O115 0.99", "Hf112": "O123 1.90, O131 1.95, O98 1.98, O137 2.02, O115 2.36", "O115": "H108 0.99, C114 1.46, Hf112 2.36", "O137": "H139 0.97, Hf112 2.02", "H138": "O104 1.01"}, "bader_charges_e": {"O104": -1.51, "H108": 0.63, "Hf112": 2.67, "O115": -1.21, "O137": -1.29, "H138": 0.67}, "gap_eV": {"r²SCAN+rVV10": 5.34, "HSE06-D3(BJ)": 6.32}, "dipole_e_Å": 0.34, "other_bonds_since_the_reactants": "O104–Hf112 parted"}, {"state": "the surface after the step", "is": "a minimum", "lengths_Å": {"Hf112–O137": 1.95, "H138–O104": 0.98, "O137–H138": 1.67}, "stiff_vibrations_per_cm": [3304, 3585], "bonded_neighbours_Å": {"O104": "H138 0.98, Si81 1.59", "Hf112": "O123 1.89, O131 1.91, O137 1.95, O98 1.98", "O137": "H139 0.97, Hf112 1.95", "H138": "O104 0.98"}, "bader_charges_e": {"O104": -1.51, "Hf112": 2.65, "O137": -1.3, "H138": 0.66}, "gap_eV": {"r²SCAN+rVV10": 5.71, "HSE06-D3(BJ)": 6.69}, "band_edges_from_the_vacuum_eV": {"r²SCAN+rVV10": {"highest_filled": -6.91, "lowest_empty": -1.21}, "HSE06-D3(BJ)": {"highest_filled": -7.71, "lowest_empty": -1.02}}, "dipole_e_Å": 0.3, "other_bonds_since_the_reactants": "O104–Hf112 parted"}, {"state": "the leaving gas", "is": "a molecule of C₂H₆O", "lengths_Å": {"H108–O115": 0.96}, "bonded_neighbours_Å": {"H108": "O115 0.96", "O115": "H108 0.96, C114 1.43"}, "bader_charges_e": {"H108": 0.56, "O115": -1.11}, "homo_lumo_gap_eV": {"r²SCAN+rVV10": 6.34, "HSE06-D3(BJ)": 6.96}}]}, "structures": {"about": "Positions in Å of the reacting groups and the atoms that hold them, with the vacuum along +z. The slab is periodic in its plane, so two bonded atoms may be printed a cell apart. The minima and saddles are r²SCAN+rVV10's.", "the path's start": "Si81 5.10 12.34 12.82; O98 1.18 11.28 13.75; O104 4.90 11.77 14.32; H108 4.19 12.24 14.88; Hf112 1.63 11.00 15.63; C113 4.09 14.69 16.13; C114 3.27 13.56 16.73; O115 2.96 12.58 15.75; H116 4.32 15.44 16.89; H117 5.04 14.31 15.73; H118 3.55 15.18 15.32; H119 3.83 13.10 17.55; H120 2.33 13.95 17.15; O123 0.93 9.25 16.02; O131 0.34 11.99 16.69; O137 3.58 9.89 15.49; H138 4.27 10.41 15.01; H139 3.66 8.98 15.17", "the saddle": "Si81 5.10 12.33 12.85; O98 1.17 11.27 13.78; O104 4.89 11.80 14.33; H108 3.96 12.36 14.95; Hf112 1.76 10.86 15.60; C113 4.10 14.74 16.11; C114 3.40 13.51 16.65; O115 3.02 12.64 15.57; H116 4.39 15.40 16.93; H117 5.00 14.46 15.56; H118 3.45 15.31 15.44; H119 4.05 12.97 17.34; H120 2.48 13.77 17.19; O123 1.01 9.13 15.88; O131 0.72 11.82 16.92; O137 3.74 9.96 15.48; H138 4.37 10.61 14.96; H139 3.91 9.07 15.13", "the path's end": "Si81 5.11 12.33 12.81; O98 1.17 11.27 13.80; O104 5.00 11.86 14.35; H108 3.64 12.66 14.99; Hf112 1.72 10.74 15.62; C113 3.96 14.84 16.23; C114 3.20 13.62 16.66; O115 2.81 12.83 15.50; H116 4.24 15.44 17.10; H117 4.88 14.57 15.70; H118 3.36 15.47 15.57; H119 3.80 12.98 17.33; H120 2.26 13.86 17.17; O123 0.85 9.07 15.82; O131 0.91 11.69 17.12; O137 3.64 10.11 15.58; H138 4.56 11.03 14.74; H139 3.89 9.21 15.34"}, "run_times": ["search for the lowest product with the learned potential PET-MAD and D3(BJ), 2 runs (139 to 145 atoms): 878 to 1,020 s each on 16 vCPUs (AMD EPYC).", "first guesses at the step's saddles with the learned potential PET-MAD and D3(BJ), 2 runs (139 to 145 atoms): 456 to 750 s each on 16 vCPUs (AMD EPYC).", "relaxations with a learned potential, and not DFT, 3 runs (130 to 139 atoms): 40 to 56 s each on one shared H100.", "checks of the proposed structures with the learned potential PET-MAD and D3(BJ), 3 runs (139 to 145 atoms): 68 to 843 s each on 8 vCPUs (AMD EPYC, Intel Xeon).", "r²SCAN+rVV10 relaxation in our DFT code, with the learned potential PET-MAD choosing the steps, 17 runs (112 to 139 atoms): 32 to 261 s each on 16 vCPUs (AMD EPYC, AMD EPYC 9755, Intel Xeon).", "r²SCAN+rVV10 single point in our DFT code, with a search for lower electronic states, 20 runs (112 to 139 atoms): 43 to 341 s each on 16 vCPUs (AMD EPYC, Intel Xeon).", "r²SCAN+rVV10 relaxation of a molecule in our DFT code, with the learned potential PET-MAD choosing the steps (33 atoms): 123 s on 16 vCPUs (AMD EPYC).", "r²SCAN+rVV10 single point of a molecule in our DFT code, with a search for lower electronic states (33 atoms): 45 s on 16 vCPUs (AMD EPYC).", "search for the step's paths with the learned potential PET-MAD and D3(BJ) (139 atoms): 7,223 s on 16 vCPUs (AMD EPYC).", "searches for saddles and their ends with a learned potential, and not DFT, 3 runs (139 atoms): 40 to 439 s each on one shared H100.", "turning groups about their bonds, with no energies: 4 s on 4 vCPUs (AMD EPYC).", "r²SCAN+rVV10 relaxation of a molecule in our DFT code, with the learned potential PET-MAD choosing the steps, 3 runs (3 to 9 atoms): 12 to 19 s each on 8 vCPUs (AMD EPYC).", "r²SCAN+rVV10 single point of a molecule in our DFT code, with a search for lower electronic states, 3 runs (3 to 9 atoms): 15 to 29 s each on 8 vCPUs (AMD EPYC, Intel Xeon).", "r²SCAN+rVV10 search for saddles and their ends in our DFT code, with the learned potential PET-MAD choosing the steps (139 atoms): 2,086 s on 16 vCPUs (Intel Xeon).", "rev-vdW-DF2 single point in our DFT code, with a search for lower electronic states, 2 runs (130 to 136 atoms): 107 to 147 s each on 16 vCPUs (AMD EPYC, Intel Xeon).", "RPBE single point in our DFT code, with a search for lower electronic states, 2 runs (130 to 136 atoms): 46 to 114 s each on 16 vCPUs (Intel Xeon).", "HSE06-D3(BJ) single point in our DFT code, with a search for lower electronic states, 2 runs (130 to 136 atoms): 282 to 414 s each on 16 vCPUs (AMD EPYC, Intel Xeon).", "ωB97M-V single point in our DFT code, with a search for lower electronic states, 2 runs (130 to 136 atoms): 1,213 to 3,021 s each on 16 vCPUs (Intel Xeon).", "rev-vdW-DF2 single point of a molecule in our DFT code, with a search for lower electronic states, 2 runs (3 to 9 atoms): 11 to 29 s each on 8 vCPUs (AMD EPYC, Intel Xeon).", "RPBE single point of a molecule in our DFT code, with a search for lower electronic states, 2 runs (3 to 9 atoms): 6 to 13 s each on 8 vCPUs (AMD EPYC, Intel Xeon).", "HSE06-D3(BJ) single point of a molecule in our DFT code, with a search for lower electronic states, 2 runs (3 to 9 atoms): 12 to 16 s each on 8 vCPUs (AMD EPYC).", "ωB97M-V single point of a molecule in our DFT code, with a search for lower electronic states, 2 runs (3 to 9 atoms): 34 to 103 s each on 8 vCPUs (AMD EPYC, Intel Xeon).", "rev-vdW-DF2 single points on 4 structures in our DFT code, with a search for lower electronic states (139 atoms): 329 s on 16 vCPUs (Intel Xeon).", "RPBE single points on 4 structures in our DFT code, with a search for lower electronic states (139 atoms): 121 s on 16 vCPUs (AMD EPYC).", "HSE06-D3(BJ) single points on 4 structures in our DFT code, with a search for lower electronic states (139 atoms): 1,050 s on 16 vCPUs (Intel Xeon).", "a run of our DFT code that needed more memory (130 atoms): 3,217 s on 16 vCPUs (Intel Xeon).", "ωB97M-V single points on 4 structures in our DFT code, with a search for lower electronic states (139 atoms): 5,387 s on 32 vCPUs (AMD EPYC 9755).", "r²SCAN+rVV10 force constants by finite differences in our DFT code, 5 runs (130 to 139 atoms): 1,363 to 2,439 s each on 16 vCPUs (Intel Xeon).", "r²SCAN+rVV10 force constants by finite differences in our DFT code, 2 runs (3 to 9 atoms): 35 to 137 s each on 8 vCPUs (AMD EPYC)."]}